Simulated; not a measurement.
{"formula": "Ta4VMo", "space_group": "P4/mmm", "property": "magnetic moments under pressure", "method": {"name": "r²SCAN, from cells of slightly less and more volume with the shape and atoms relaxed, at 0 K", "program": "dft", "known_error": "In our tests of r²SCAN on three strongly magnetic metals, the net moment's fall with pressure was within 12% of the measured one in two of them, but three times too small in YFe₂, and in 29 crystals whose d ln m/d ln V was 1 or more, another meta-GGA found no magnetic order in half, and typically differed by a factor of two in the rest."}, "notes": ["The values leave out spin–orbit coupling.", "The remaining notes are on the crystal's structure and ground state.", "r²SCAN can give a metal moments that are too large, or that the real one lacks, and can choose the wrong order."], "caution": "Some of these results are doubtful; see the notes after them.", "structure": {"cell": {"a": 3.238, "c": 9.7}, "sites": [["Ta", "2g", 0, 0, 0.3377], ["Ta", "2h", 0.5, 0.5, 0.1568], ["V", "1a", 0, 0, 0], ["Mo", "1d", 0.5, 0.5, 0.5]], "relaxed_in": "r²SCAN", "starting_structure": "a calculated one from the Alexandria database"}, "values": {"log_moment_slope_with_log_volume": 4.06, "hydrostatic_bulk_modulus_GPa": 198}, "ground_state": {"method": "r²SCAN", "program": "dft", "energy_above_hull_meV_per_atom": 41, "magnetic_order": "antiferromagnetic"}, "notes_on_the_results": {"notes": ["With 2% less and more volume (steps of 0.02 in ln V), and the shape and atoms relaxed, in the same magnetic order, the pressure changes by +4.09 and −3.85 GPa, which is a bulk modulus of 198 GPa. Each 1% of volume changes a by 0.35% and c by 0.30%.", "The integral of the spin density's size, which is 0.33 μB per atom, changes by −8.48% when squeezed and by +7.76% when stretched, so d ln m/d ln V is 4.06.", "Its elastic constants didn't settle whether the structure is mechanically stable, and these results are for it with its symmetry kept."]}, "run_times": {"this_property": ["r²SCAN relaxation in a fixed cell, 7 runs (12 atoms, 432 k-points, spin-polarised): from 21 s (3 steps) to 87 s (4 steps) on 16 vCPUs, summing to 4.5 min."]}}